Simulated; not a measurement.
{"formula": "MgMnBr4", "space_group": "P2/m", "property": "effective masses", "method": {"name": "r²SCAN+U+rVV10 without spin–orbit coupling or phonons, as the bare bands' conductivity masses, averaged over each edge's carriers at 300 K", "program": "The DFT code and BoltzTraP2 26.3.1", "known_error": "We have no test on magnets, whose masses depend strongly on the functional and the U."}, "notes": ["The layers lie in the ab plane.", "A carrier's mass is the harmonic mean over directions.", "The distance to the next band is the least at one k-point, among the states within 0.1 eV of the edge.", "The moments are held in their order, which a real crystal may have lost at 300 K. Another order, even of nearly the same energy, can halve or double a heavy mass.", "Values are capped at 50 mₑ. A heavier mass is only rough, and the interpolation's noise can make it far too light.", "These masses can depend strongly on the U, and with the same U two codes differed by a quarter in one of our tests. Real carriers in such a crystal may hop as small polarons, which are left out.", "The remaining notes are on the crystal's structure and ground state.", "In our tests on five chlorides and bromides, the gap in r²SCAN with a U was up to 1.5 eV too narrow.", "r²SCAN+U+rVV10 can choose the wrong magnetic order, or give one to a crystal that really has none."], "structure": {"cell": {"a": 6.66, "b": 3.844, "c": 6.255, "beta": 90}, "sites": [["Mg", "1a", 0, 0, 0], ["Mn", "1e", 0.5, 0.5, 0], ["Br", "2m", 0.3311, 0, 0.242], ["Br", "2n", 0.1643, 0.5, 0.7596]], "relaxed_in": "r²SCAN+U+rVV10 (U = 1.7 eV on Mn)", "starting_structure": "a calculated one from the Alexandria database"}, "values": {"electron_mass_mₑ": 2.0, "electron_masses_by_direction_mₑ": {"along b": 0.68, "along [10−1]": "over 50", "at 4° from [101]": "over 50"}, "electron_mass_within_layers_mₑ": 1.4, "electron_density_of_states_mass_mₑ": 5.4, "effective_density_of_conduction_states_at_300_K_per_cm3": 3.1e+20, "distance_to_the_next_conduction_band_of_its_spin_eV": 0.47, "hole_mass_mₑ": 1.7, "hole_masses_by_direction_mₑ": {"along b": 0.62, "at 17° from [101]": 10, "at 20° from [10−1]": 14}, "hole_mass_within_layers_mₑ": 1.2, "hole_density_of_states_mass_mₑ": 4.4, "effective_density_of_valence_states_at_300_K_per_cm3": 2.3e+20, "distance_to_the_next_valence_band_of_its_spin_eV": 0.02}, "ground_state": {"method": "r²SCAN+U+rVV10", "program": "dft", "energy_above_hull_meV_per_atom": 0, "magnetic_order": "antiferromagnetic"}, "notes_on_the_results": {"notes": ["Electrons: 0.68 mₑ along b, 56 along [10−1] and 3500 at 4° from [101], with a harmonic mean of 2.02. Within the layers the mass runs from 0.68 mₑ along b to 100 along a, with a harmonic mean of 1.35, or 1.34 with the heavier counted as 50. Their density-of-states mass, with all bands and valleys, is 5.37 mₑ. At the edge's own wavevector, the next band of its spin lies 0.49 eV higher. Among the states within 0.1 eV of the edge, that vertical distance falls to about 0.47 eV.", "The magnetic cell is twice as large as the crystal's primitive cell. That folds the bands, so the next band can be the same one, brought from another wavevector."]}, "run_times": {"this_property": ["r²SCAN+U+rVV10 single point with band energies, 7 runs (12 atoms, 112 k-points, spin-polarised): from 7 s (bands at 1 k-point) to 35 s (bands at 320 k-points) on 16 vCPUs (AMD EPYC), summing to 2.4 min.", "BoltzTraP2, band interpolation and Boltzmann transport (12 atoms, 8 bands, 585 irreducible k-points): 29 s on 4 vCPUs (AMD EPYC).", "Together these used 40 vCPU-minutes."]}}